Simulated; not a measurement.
{"formula": "Ca2Pt2InSn3", "space_group": "Cm", "property": "plasma frequency and Fermi velocity", "method": {"name": "r²SCAN", "program": "The DFT code and BoltzTraP2 26.3.1", "known_error": "In our tests on 28 metals, its plasma frequencies missed the measured ones by 13% in the median and were mostly too high, most of all in the magnets Fe and FeSn, at 1.7 and 2.6 times the measured."}, "notes": ["BoltzTraP2 interpolated the bands from 845 irreducible k-points. The sums over the Fermi surface are at 300 K, without spin–orbit coupling. The plasma frequency is Drude's, unscreened. All electrons are taken to have one mean free path λ, which isn't calculated. Correlations that make electrons heavier are left out."], "values": {"plasma_frequency_eV": 4.1, "rms_fermi_velocity_1e5_m_per_s": 6.73, "resistivity_times_mean_free_path_1e-16_ohm_m2": 21.2, "lowest_plasma_frequency_eV": 3.74, "highest_plasma_frequency_eV": 4.29, "resistivity_times_mean_free_path_along_best_axis_1e-16_ohm_m2": 19.1, "resistivity_times_mean_free_path_along_worst_axis_1e-16_ohm_m2": 25.0}, "structure": {"cell": {"a": 10.909, "b": 4.418, "c": 7.559, "beta": 90.59}, "sites": [["Ca", "2a", 0, 0, 0], ["Ca", "2a", 0.14, 0, 0.4993], ["Pt", "2a", 0.278, 0, 0.9963], ["Pt", "2a", 0.8609, 0, 0.506], ["In", "2a", 0.4296, 0, 0.2974], ["Sn", "2a", 0.4295, 0, 0.7024], ["Sn", "2a", 0.7096, 0, 0.7966], ["Sn", "2a", 0.7152, 0, 0.2051]], "relaxed_in": "r²SCAN", "starting_structure": "a calculated one from the Open Quantum Materials Database"}, "ground_state": {"method": "r²SCAN", "program": "dft", "energy_above_hull_meV_per_atom": 1, "magnetic_order": "none"}, "notes_on_the_results": {"notes": ["The plasma frequency is 4.29 eV along b, 4.26 at 2° from c and 3.74 at 2° from the normal to the bc plane, with a root mean square of 4.10. On their own k-mesh, these sums have 0.32 states per eV and atom at the Fermi level.", "The resistivity times λ is 19.1 × 10⁻¹⁶ Ω m² at 5° from c, 20.2 along b and 25.0 at 5° from the normal to the bc plane, with a harmonic mean of 21.2."]}, "run_times": {"this_property": ["r²SCAN single point with band energies, 5 runs (8 atoms, 240 k-points): from 16 s (bands at 124 k-points) to 29 s (bands at 845 k-points) on 16 vCPUs (AMD EPYC), summing to 2.1 min.", "BoltzTraP2, band interpolation and Boltzmann transport, 3 runs (8 atoms, 4 bands): from 8 s (124 irreducible k-points) to 10 s (845 irreducible k-points) on 4 vCPUs (Intel Xeon), summing to 28 s.", "Together these used 36 vCPU-minutes."]}}